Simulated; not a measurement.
{"formula": "Ti5InGa4", "space_group": "P4/mmm", "property": "relaxed structure and formation energy", "method": {"name": "r²SCAN", "program": "dft", "known_error": "On alloys and other crystals with few anions or none in our tests, it missed measured formation enthalpies by 0.05 eV per atom and volumes by 1.5% on average. Its competing phases and elements may have used any of our builds. Put on one zero, their energies agreed within 0.13 meV per atom in nine of ten, but about one magnetic run in fifty ended in another state."}, "notes": ["A learned potential took the relaxation's first steps, and DFT finished it. No distortion of lower symmetry was looked for, except any that an order of spins or orbitals brings, so the crystal may be unstable against one.", "The hull is built from a list of measured and predicted phases of these elements, in the same method. Most of those were relaxed by a learned potential and then loosely by DFT, which in a few left the potential's cell as it was.", "In our tests the cohesive energies of 22 transition metals missed by 0.4 eV per atom on average, and a compound carries its elements' errors in proportion.", "The states at the Fermi level are averaged over about 0.1 eV.", "A label such as Ti1 counts that element's sites, in the structure's order.", "The formation energy is relative to ω-Ti (lower in r²SCAN than its usual form), tetragonal In and α-Ga.", "Our list of phases has no other structure of this formula, so none was compared."], "structure": {"cell": {"a": 2.843, "c": 19.969}, "sites": [["Ti", "1a", 0, 0, 0], ["Ti", "2g", 0, 0, 0.1955], ["Ti", "2g", 0, 0, 0.3867], ["In", "1d", 0.5, 0.5, 0.5], ["Ga", "2h", 0.5, 0.5, 0.0974], ["Ga", "2h", 0.5, 0.5, 0.2917]], "relaxed_in": "r²SCAN", "before_relaxation": {"source": "a calculated one from the Alexandria database", "space_group": "P4/mmm", "cell": {"a": 2.863, "c": 20.012}, "sites": [["Ti", "1a", 0, 0, 0], ["Ti", "2g", 0, 0, 0.1947], ["Ti", "2g", 0, 0, 0.386], ["In", "1d", 0.5, 0.5, 0.5], ["Ga", "2h", 0.5, 0.5, 0.0971], ["Ga", "2h", 0.5, 0.5, 0.291]]}}, "values": {"formation_energy_eV_per_atom": -0.466, "energy_above_hull_meV_per_atom": 18, "cohesive_energy_eV_per_atom": 4.18, "band_gap_eV": 0.0, "states_at_fermi_level_per_eV_per_atom": 0.64, "unenhanced_sommerfeld_coefficient_mJ_per_K2_per_mol_of_atoms": 1.51, "density_g_per_cm3": 6.51, "volume_Å3_per_atom": 16.14, "magnetic_order": "none", "dimensions_of_bonding": 3, "is_polar": false, "nearest_neighbours_Å": {"Ti–Ga": 2.76, "In–In": 2.84}, "neighbours": {"Ti1": "8 Ga at 2.80 Å and 4 Ti at 2.84 Å [cuboctahedron]", "Ti2": "8 Ga (4 at 2.78 and 4 at 2.81 Å) and 4 Ti at 2.84 Å [cuboctahedron]", "Ti3": "4 Ga at 2.76 Å, 4 Ti at 2.84 Å and 4 In at 3.03 Å [cuboctahedron]", "In": "4 In at 2.84 Å and 8 Ti at 3.03 Å [cuboctahedron]", "Ga1": "8 Ti (4 at 2.80 and 4 at 2.81 Å) and 4 Ga at 2.84 Å [cuboctahedron]", "Ga2": "8 Ti (4 at 2.76 and 4 at 2.78 Å) and 4 Ga at 2.84 Å [cuboctahedron]"}, "lowest_mixture_of_other_formulas": [{"formula": "TiGa", "space_group": "P4/mmm", "share_of_atoms": 0.62, "formation_energy_eV_per_atom": -0.527, "structure_is_from": "the Materials Project"}, {"formula": "Ti5Ga3", "space_group": "I4/mcm", "share_of_atoms": 0.24, "formation_energy_eV_per_atom": -0.507, "structure_is_from": "the Materials Project"}, {"formula": "Ti2In5", "space_group": "P4/mbm", "share_of_atoms": 0.14, "formation_energy_eV_per_atom": -0.251, "structure_is_from": "the Materials Project"}], "energy_above_that_mixture_meV_per_atom": 18}, "notes_on_the_results": {"notes": ["No lower state came from starting with parallel or opposed spins. The first, coarse run had moments, which died in the relaxation."]}, "run_times": {"relaxation_and_ground_state": ["The learned potential PET-MAD, first guess at the structure, which DFT may not use (10 atoms): 8 s on 4 vCPUs (Intel Xeon).", "r²SCAN single point, 11 runs: from 10 s (10 atoms, 196 k-points, light settings) to 46 s (10 atoms, 196 k-points, spin-polarised, light settings) on 4 vCPUs (AMD EPYC), summing to 4.2 min.", "r²SCAN single point (20 atoms, 121 k-points, spin-polarised, light settings): 14 s on 16 vCPUs (AMD EPYC).", "r²SCAN relaxation, 2 runs (10 atoms, 242 k-points, spin-polarised, 5 steps): 15 to 20 s each on 16 vCPUs (AMD EPYC).", "r²SCAN single point with band energies (10 atoms, 288 k-points, bands at 155 k-points): 8 s on 16 vCPUs (AMD EPYC).", "Together these used 32 vCPU-minutes."]}}